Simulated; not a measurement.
{"formula": "KPbCoCl5", "space_group": "C2/c", "property": "refractive index and optical absorption", "method": {"name": "r²SCAN+U+rVV10 by independent particles, moved to HSE06's gap, without excitons, local fields, phonons or spin–orbit coupling", "program": "dft", "known_error": "We have no test on magnets, and in our tests on 54 other crystals with direct gaps over 1.2 eV, it missed the refractive index measured below the gap by 3% on average."}, "notes": ["In a magnet one shift for all transitions is crude, and those within an ion's own shell, which colour many such crystals, are missing. If p, d or f levels of Pb form a band edge, spin–orbit coupling mixes them, which can brighten a weak or forbidden transition, though not one that parity forbids, and can shrink the spread between polarisations.", "Spin–orbit coupling, which is left out, narrows the band gap by an estimated 0.14 eV, and may move the onsets by as much.", "The onsets share the error of HSE06's gap. In our tests on 44 magnetic insulators of 3d metals, HSE06 missed the measured gap, mostly an edge of absorption, by 0.7 eV on average, and was usually too wide.", "Coordinates of k are in the reciprocal axes of the conventional cell.", "The remaining notes are on the crystal's structure and ground state.", "In our tests on five chlorides and bromides, the gap in r²SCAN with a U was up to 1.5 eV too narrow.", "With spin–orbit coupling a gap in r²SCAN+U+rVV10 is usually too narrow, so it needn't be nearer the real one than the gap without.", "r²SCAN+U+rVV10 can choose the wrong magnetic order, or give one to a crystal that really has none."], "values": {"refractive_index_at_long_wavelengths": 1.77, "electronic_permittivity": 3.15, "refractive_index_at_589_nm": 1.81, "refractive_index_at_589_nm_by_polarisation": {"perpendicular to the bc plane": 1.8, "along c": 1.82, "along b": 1.83}, "birefringence_at_long_wavelengths": 0.025, "birefringence_at_589_nm": 0.027, "abbe_number": 26, "onset_of_direct_absorption_at_1_per_μm_eV": 4.08, "onset_above_band_gap_eV": 0.05, "onset_of_direct_absorption_at_10_per_μm_eV": 5.43, "direct_absorption_at_589_nm_per_μm": 0, "efficiency_of_an_ideal_solar_cell_0.5_μm_thick_by_direct_absorption_percent": 0.0}, "structure": {"cell": {"a": 8.876, "b": 12.108, "c": 9.693, "beta": 112.74}, "sites": [["K", "4e", 0, 0.3602, 0.25], ["Pb", "4a", 0, 0, 0], ["Co", "4e", 0, 0.684, 0.25], ["Cl", "4e", 0, 0.1113, 0.25], ["Cl", "8f", 0.1351, 0.2093, 0.6421], ["Cl", "8f", 0.1639, 0.4272, 0.9408]], "relaxed_in": "r²SCAN+U+rVV10 (U = 2.3 eV on Co)", "starting_structure": "a calculated one from the Alexandria database"}, "ground_state": {"method": "r²SCAN+U+rVV10", "program": "dft", "energy_above_hull_meV_per_atom": 69, "magnetic_order": "antiferromagnetic"}, "notes_on_the_results": {"notes": ["Every transition is moved up by 0.89 eV, which makes the least direct gap 4.03 eV, as in HSE06. That is also its band gap.", "The transition across r²SCAN+U+rVV10's least direct gap, at the zone-boundary point k = (0, 1, 0), is forbidden or nearly so: its Kane energy 2|p|²/m is under 0.01 eV. The first transition at that point whose mean Kane energy is 1 eV or more lies 1.47 eV higher.", "Some polarisation reaches 1 per μm at 4.07 eV, and at 4.16 eV all of them do, a spread of 0.09 eV. The first polarisation lies at 38° from a and the last at 8° from c, 83° apart.", "Up to 11 eV, the mean ε₂, smoothed by 0.1 eV, has peaks of 0.63 at 4.3 eV, 3.6 at 6.0 eV and 4.3 at 7.1 eV."]}, "run_times": {"this_property": ["HSE06 single point with band energies (16 atoms, 18 k-points, bands at 4 k-points, spin-polarised): 2.0 min on 16 vCPUs (Intel Xeon).", "r²SCAN+U+rVV10 single point with independent-particle optics (16 atoms, 96 k-points, 48-point k-mesh for the optics, 170 bands, k·p interpolation between the k-points, spin-polarised): 2.4 min on 16 vCPUs (Intel Xeon).", "r²SCAN+U+rVV10 single point with independent-particle optics (16 atoms, 96 k-points, 1 k-point for the optics, 46 empty bands, spin-polarised): 81 s on 16 vCPUs (AMD EPYC).", "Together these used 92 vCPU-minutes."]}}